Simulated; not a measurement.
{"formula": "CeMoN3", "space_group": "Pnma", "property": "electric field gradients and quadrupole couplings", "method": {"name": "r²SCAN", "program": "dft", "known_error": "In our tests on 74 crystals, 83 quadrupole couplings of various elements lay typically 10% from the measured ones, and within 25% four times in five, though small ones can be far off."}, "notes": ["The gradients are for atoms at rest. Vzz is the tensor's principal value of largest size. A coupling is the size of eQVzz/h, for the isotope's tabulated quadrupole moment Q (Stone, IAEA, INDC(NDS)-0833, 2021). A site's number counts its element's sites in the structure's order.", "Spin–orbit coupling is left out, which can move the gradients at and beside Ce. In our tests it moved some heavy elements' by next to nothing, and Bi's in Bi₂Se₃ by over half.", "The remaining notes are on the crystal's structure and ground state.", "r²SCAN leaves the 4f electron of trivalent Ce at the Fermi level, which can make an insulator a metal. A partly filled 4f shell has several states in r²SCAN, and a calculation can end in one that is up to 0.1 eV per atom above the lowest."], "caution": "Some of these results are doubtful; see the notes after them.", "values": {"sites": {"Ce": {"Vzz_1e21_V_per_m2": null}, "Mo": {"Vzz_1e21_V_per_m2": -3.57, "asymmetry": 0.42, "isotope": "95Mo", "quadrupole_coupling_size_MHz": 1.9, "highest_NQR_line_MHz": 0.552}, "N1": {"Vzz_1e21_V_per_m2": -1.72, "asymmetry": 0.64, "Vzz_axis": "along b", "isotope": "14N", "quadrupole_coupling_size_MHz": 0.851, "highest_NQR_line_MHz": 0.775}, "N2": {"Vzz_1e21_V_per_m2": 1.91, "asymmetry": 0.75, "Vzz_axis": "at 85° to its shortest bond (to Mo)", "isotope": "14N", "quadrupole_coupling_size_MHz": 0.944, "highest_NQR_line_MHz": 0.885}}}, "structure": {"cell": {"a": 5.602, "b": 7.837, "c": 5.5}, "sites": [["Ce", "4c", 0.0497, 0.25, 0.4962], ["Mo", "4a", 0, 0, 0], ["N", "4c", 0.481, 0.25, 0.5784], ["N", "8d", 0.1979, 0.5407, 0.6969]], "relaxed_in": "r²SCAN", "starting_structure": "a guess, made by putting other elements into another crystal's structure, and relaxing or resizing it with learned potentials"}, "ground_state": {"method": "r²SCAN", "program": "dft", "energy_above_hull_meV_per_atom": 0, "magnetic_order": "none"}, "notes_on_the_results": {"notes": ["In 10²¹ V/m², Vzz comes out as +10.7 (asymmetry 0.72) at Ce. That isn't given as a value, since the f shell may be partly filled, and this calculation can't be relied on for which of its orbitals are filled.", "By Löwdin's projections, N1's p orbital along the axis of Vzz holds 1.41 electrons, and the two across it 1.33 each on average; N2's p orbital along the axis of Vzz holds 1.31 electrons, and the two across it 1.38 each on average. These counts move charge from anions to cations, so they compare only between sites with like neighbours, and to about 0.03 electron. In our tests an imbalance of under 0.2 electron followed the gradient poorly.", "At Mo, a coarser mesh of k-points may change the gradient by up to a quarter, or by 0.04 × 10²¹ V/m² where it is small."]}, "run_times": {"this_property": ["r²SCAN single point with electric field gradients, 2 runs (20 atoms): 35 s (768 k-points) and 35 s (392 k-points) on 16 vCPUs.", "r²SCAN single point (20 atoms, 392 k-points): 80 s on 16 vCPUs (Intel Xeon).", "Together these used 40 vCPU-minutes."]}}